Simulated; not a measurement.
{"formula": "GdYbV2O8", "space_group": "I-4m2", "property": "relaxed structure and formation energy", "method": {"name": "r²SCAN", "program": "dft", "known_error": "On oxides and halides in our tests, it missed measured formation enthalpies by 0.07 eV per atom and volumes by 1% on average. Its competing phases and elements may have used any of our builds. Put on one zero, their energies agreed within 0.13 meV per atom in nine of ten, but about one magnetic run in fifty ended in another state."}, "notes": ["A learned potential took the relaxation's first steps, and DFT finished it. No distortion of lower symmetry was looked for, except any that an order of spins or orbitals brings, so the crystal may be unstable against one.", "The values with spin–orbit coupling rest on a further run, with no atom moved and the spins started along c. All the others leave it out.", "The hull is built from a list of measured and predicted phases of these elements, in the same method. Most of those were relaxed by a learned potential and then loosely by DFT, which in a few left the potential's cell as it was.", "In our tests the cohesive energies of 22 transition metals missed by 0.4 eV per atom on average, and a compound carries its elements' errors in proportion.", "A label such as V1 counts that element's sites, in the structure's order.", "Our list of phases has no other structure of this formula, so none was compared.", "r²SCAN binds trivalent Yb too weakly, by about 0.6 eV for each Yb atom beyond its usual error, and divalent YbCl₂ by 0.4, in our tests against measurement. It also puts Yb's filled 4f levels too high, which narrows the gap of a compound of divalent Yb or closes it.", "Its gap is called direct or indirect in the zone of the magnetic cell, which is twice as large as the crystal's primitive cell and folds its bands.", "Beside the open 4f shell of trivalent Ce, Eu or Yb, the gap in r²SCAN usually opens at the 4f levels, and was 4 to 8 times too narrow in our tests on five oxides.", "With spin–orbit coupling a gap in r²SCAN is usually too narrow, so it needn't be nearer the real one than the gap without.", "r²SCAN can choose the wrong magnetic order, or give one to a crystal that really has none."], "values": {"formation_energy_eV_per_atom": -3.158, "energy_above_hull_meV_per_atom": 3, "cohesive_energy_eV_per_atom": 6.33, "band_gap_eV": 0.97, "gap_is_direct": false, "least_direct_gap_eV": 0.99, "density_g_per_cm3": 5.82, "volume_Å3_per_atom": 13.32, "magnetic_order": "antiferromagnetic", "kind_of_order_is_decided_in_this_method": true, "net_moment_μB_per_formula_unit": 0.0, "formation_energy_with_spin_orbit_eV_per_atom": -3.168, "band_gap_with_spin_orbit_eV": 0.74, "dimensions_of_bonding": 3, "is_polar": false, "nearest_neighbours_Å": {"V–O": 1.7, "Yb–O": 2.29, "Gd–O": 2.32}, "neighbours": {"Gd": "8 O (4 at 2.32 and 4 at 2.46 Å)", "Yb": "8 O (4 at 2.29 and 4 at 2.41 Å) [distorted YbO₈ triangular dodecahedron]", "V1": "4 O at 1.71 Å [VO₄ tetrahedron, angles 102 to 113°]", "V2": "4 O at 1.70 Å [VO₄ tetrahedron, angles 99 to 115°]", "O1": "1 V at 1.71 Å, 1 Yb at 2.29 Å and 1 Gd at 2.46 Å", "O2": "1 V at 1.70 Å, 1 Gd at 2.32 Å and 1 Yb at 2.41 Å"}, "shortest_distances_of_other_pairs_Å": {"Gd–V": 3.14, "Yb–V": 3.14, "Gd–Yb": 3.9, "V–V": 3.9}, "lowest_mixture_of_other_formulas": [{"formula": "GdYb3V4O16", "space_group": "C222", "share_of_atoms": 0.667, "formation_energy_eV_per_atom": -3.117, "structure_is_by_analogy": true}, {"formula": "GdVO4", "space_group": "I4_1/amd", "share_of_atoms": 0.333, "formation_energy_eV_per_atom": -3.251, "structure_is_from": "the Materials Project"}], "energy_above_that_mixture_meV_per_atom": 3}, "structure": {"cell": {"a": 7.134, "c": 6.282}, "sites": [["Gd", "2a", 0, 0, 0], ["Yb", "2c", 0, 0.5, 0.25], ["V", "2b", 0, 0, 0.5], ["V", "2d", 0, 0.5, 0.75], ["O", "8i", 0.1862, 0, 0.6712], ["O", "8i", 0.3182, 0, 0.074]], "relaxed_in": "r²SCAN", "before_relaxation": {"source": "a guess, made by putting other elements into another crystal's structure, and relaxing or resizing it with learned potentials", "space_group": "I-4m2", "cell": {"a": 7.136, "c": 6.285}, "sites": [["Gd", "2a", 0, 0, 0], ["Yb", "2c", 0, 0.5, 0.25], ["V", "2b", 0, 0, 0.5], ["V", "2d", 0, 0.5, 0.75], ["O", "8i", 0.1876, 0, 0.6716], ["O", "8i", 0.3176, 0, 0.0725]]}}, "notes_on_the_results": {"notes": ["Through its 8 O, Gd shares edges with 4 Yb and 2 V, and corners with 4 V. Through its 8 O, Yb shares edges with 4 Gd and 2 V, and corners with 4 V. Through its 4 O, V1 shares edges with 2 Gd, and corners with 4 Yb. Through its 4 O, V2 shares edges with 2 Yb, and corners with 4 Gd.", "The formation energy is relative to ferromagnetic hcp Gd, fcc Yb, bcc V and O₂ molecules.", "The relaxed crystal is itself among the listed phases, one built by analogy with a form of GdYV₂O₈."]}, "run_times": {"relaxation_and_ground_state": ["The learned potential PET-OMat, first guess at the structure, which DFT may not use (12 atoms): 11 s on 4 vCPUs (AMD EPYC).", "r²SCAN single point, 14 runs (12 atoms, spin-polarised): from 69 s (4×4×4 k-mesh) to 7.3 min (192 k-points, light settings) on 4 vCPUs, summing to 39 min.", "r²SCAN single point, 8 runs (spin-polarised): from 49 s (12 atoms, 192 k-points, light settings) to 9.0 min (24 atoms, 108 k-points, light settings) on 16 vCPUs (Intel Xeon), summing to 29 min.", "r²SCAN relaxation, 2 runs (12 atoms, spin-polarised): 2.9 min (256 k-points, 5 steps) and 3.4 min (108 k-points, 14 steps) on 16 vCPUs (Intel Xeon).", "r²SCAN single point, 4 runs (spin-polarised): from 44 s (24 atoms, 96 k-points, light settings) to 2.1 min (48 atoms, 4×4×4 k-mesh) on 16 vCPUs (Intel Xeon), summing to 6.0 min.", "r²SCAN single point, 2 runs (12 atoms, 5×5×5 k-mesh, spin-polarised, light settings): 28 s each on 4 vCPUs (Intel Xeon).", "r²SCAN single point with band energies, 3 runs (24 atoms, spin-polarised): from 24 s (48 k-points, bands at 14 k-points) to 2.1 min (128 k-points, bands at 64 k-points) on 16 vCPUs, summing to 4.4 min.", "r²SCAN+SOC single point with band energies, 2 runs (24 atoms, 48 k-points): 2.6 min (with a search for the band edges over many further k-points) and 2.7 min (bands at 14 k-points) on 16 vCPUs (Intel Xeon).", "Together these used 16 vCPU-hours."]}}